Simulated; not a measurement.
{"formula": "Ca3Ce2ZrN6", "space_group": "C2/m", "property": "Bader charges", "method": {"name": "r²SCAN, with Bader's analysis of the density", "program": "our DFT code", "known_error": "In our tests on over 100 crystals, our DFT code's and VASP's mean charges of an element differed by 0.01 e in the median, and by about 0.3 e at most, in perchlorates, where our DFT code's match a calculation with all the electrons."}, "notes": ["A Bader charge is not an oxidation state: in a salt it's usually smaller, and in an alloy it also counts how the atoms share the space.", "Our own script averages the atoms' charges, and gives any maximum of the density on a bond between two like atoms of a non-metal or metalloid to those atoms.", "The remaining notes are on the crystal's structure and ground state.", "The gap in r²SCAN is typically 20 to 30% too narrow, by our tests."], "values": {"mean_charges_e": {"Ca": 1.45, "Ce": 1.98, "Zr": 2.29, "N": -1.77}, "mean_basin_volumes_Å3": {"Ca": 12.3, "Ce": 16.4, "Zr": 11.4, "N": 16.2}}, "structure": {"cell": {"a": 6.028, "b": 10.447, "c": 6.002, "beta": 109.53}, "sites": [["Ca", "2a", 0, 0, 0], ["Ca", "4g", 0, 0.337, 0], ["Ce", "4h", 0, 0.167, 0.5], ["Zr", "2d", 0, 0.5, 0.5], ["N", "4i", 0.2535, 0, 0.7178], ["N", "8j", 0.2325, 0.3406, 0.7197]], "relaxed_in": "r²SCAN", "starting_structure": "a calculated one from the Alexandria database"}, "ground_state": {"method": "r²SCAN", "program": "our DFT code", "energy_above_hull_meV_per_atom": 9, "magnetic_order": "none"}, "run_times": {"this_property": ["Our DFT code, r²SCAN single point with Bader charges (12 atoms, 6×6×6 k-mesh): 49 s on 4 vCPUs (Intel Xeon)."]}}